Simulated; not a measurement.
{"formula": "Cr2P", "space_group": "P-62m", "property": "magnetic moments under pressure", "method": {"name": "r²SCAN, from cells of slightly less and more volume with the shape and atoms relaxed, at 0 K", "program": "dft", "known_error": "In our tests of r²SCAN on three strongly magnetic metals, the net moment's fall with pressure was within 12% of the measured one in two of them, but three times too small in YFe₂, and in 29 crystals whose d ln m/d ln V was 1 or more, another meta-GGA found no magnetic order in half, and typically differed by a factor of two in the rest."}, "notes": ["r²SCAN can give V, Cr or Mn moments that are too large, or that the real metal lacks, and may then make it far too soft. In one test, on ten metals in which a third or more of the atoms were of those elements and had at least 1 μB, three bulk moduli were 24 to 43% below the measured ones, and the rest within 18%.", "The remaining notes are on the crystal's structure and ground state.", "r²SCAN can give a metal moments that are too large, or that the real one lacks, and can choose the wrong order.", "r²SCAN's large moments on Cr made several metals' volumes over 5% too large in our tests."], "caution": "The crystal's structure or ground state is in some doubt; see the notes after the results.", "values": {"log_moment_slope_with_log_volume": 1.46, "hydrostatic_bulk_modulus_GPa": 105}, "structure": {"cell": {"a": 6.233, "c": 3.529}, "sites": [["Cr", "3f", 0.3976, 0, 0], ["Cr", "3g", 0.7491, 0, 0.5], ["P", "1a", 0, 0, 0], ["P", "2d", "1/3", "2/3", 0.5]], "relaxed_in": "r²SCAN", "starting_structure": "a measured one from the Crystallography Open Database"}, "ground_state": {"method": "r²SCAN", "program": "dft", "energy_above_hull_meV_per_atom": 0, "magnetic_order": "ferrimagnetic"}, "notes_on_the_results": {"notes": ["With 2% less and more volume (steps of 0.02 in ln V), and the shape and atoms relaxed, in the same magnetic order, the pressure changes by +2.18 and −2.02 GPa, which is a bulk modulus of 105 GPa. Each 1% of volume changes a by 0.28% and c by 0.44%.", "The integral of the spin density's size, which is 1.98 μB per atom, changes by −2.99% when squeezed and by +2.86% when stretched, so d ln m/d ln V is 1.46. The net moment changes by +0.024 and −0.023 μB per formula unit.", "The remaining notes are on the crystal's structure and ground state.", "The crystal's relaxation moved far from the starting structure.", "Its volume ends 9% larger than in the measured structure from which it began, which is beyond the usual error.", "The crystal's relaxation began in space group Imm2 with 18 atoms in the primitive cell, and ended within 0.03 Å of the higher symmetry of space group P-62m."]}, "run_times": {"this_property": ["r²SCAN relaxation in a fixed cell, 6 runs (18 atoms, 384 k-points, spin-polarised): from 79 s (2 steps) to 1.8 min (3 steps) on 16 vCPUs (AMD EPYC), summing to 9.1 min."]}}